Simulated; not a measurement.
{"formula": "CaRhF6", "space_group": "R-3", "property": "surface energy and band edges", "of": {"face": "(1 0 -1 1)", "termination": "half a plane of Ca, with F at 0.56 Å beneath it as cut"}, "method": {"name": "r²SCAN on a slab", "program": "dft"}, "notes": ["Those differ slightly, which adds to the error of any difference between the runs, and can by itself fail a check.", "The cut leaves half of one plane on each side, and a face that ends in a whole plane can have very different values.", "The cut breaks 11.2 Ca–F (2.26 Å) bonds per nm², for the two new faces together.", "The slab is bare and stoichiometric. A learned potential (PET-OMat) chose its cut and starting positions, from which r²SCAN relaxed it, with its middle held.", "The remaining notes are on the crystal's structure and ground state.", "r²SCAN can choose the wrong magnetic order, or give one to a crystal that really has none."], "caution": "Some of these results are doubtful; see the notes after them.", "structure": {"cell": {"a": 5.248, "c": 14.638}, "sites": [["Ca", "3a", 0, 0, 0], ["Rh", "3b", 0, 0, 0.5], ["F", "18f", -0.0038, 0.2933, 0.4232]], "relaxed_in": "r²SCAN", "starting_structure": "a calculated one from the Materials Project", "slab": {"atoms": 48, "thickness_A": 13.0, "surface_cell": {"a": 5.74, "b": 9.38, "gamma": 95.8}}}, "values": {"surface_energy_J_per_m2": null, "ionisation_energy_eV": null, "electron_affinity_eV": null}, "ground_state": {"method": "r²SCAN", "program": "dft", "energy_above_hull_meV_per_atom": 0, "magnetic_order": "ferromagnetic", "kind_of_order_is_decided_in_this_method": false}, "notes_on_the_results": {"notes": ["More than 3.5 Å below the face, neighbouring atoms move 0.8 Å against each other as the slab relaxes, so it may no longer be a piece of this crystal. So its figures are unreliable, and none is given as a value.", "The remaining notes are on the crystal's structure and ground state.", "Learned potentials relaxed some other structures of this formula and put them higher, and DFT didn't calculate them, so one may still be lower.", "The magnetic order is undecided, since the lowest states are too close to rank with confidence.", "The gap depends on the order: in r²SCAN and on the same k-points, another state, with opposed spins and no net moment, has a gap that is 0.12 eV wider.", "Without a U, the gap in r²SCAN of a compound with moments on an open d shell can be several times too narrow.", "The ground state leaves out spin–orbit coupling, which is strong on Rh, and can change or remove the moments, and with them the order and any gap."], "on_the_method": {"known_error": "None applies, since it gives no value."}}, "run_times": {"this_property": ["The learned potential PET-OMat, first guess at the structure, which DFT may not use (8 atoms): 9 s on 4 vCPUs (AMD EPYC).", "The learned potential PET-OMat, screening and relaxations of candidate slabs, 3 runs (at most 96 atoms): from 93 s (1 face) to 13 min (14 faces) on 16 vCPUs, summing to 17 min.", "r²SCAN relaxation in a fixed cell, 9 runs (spin-polarised, cell with vacuum): from 37 s (24 atoms, 20 k-points, 7 steps) to 6.4 min (48 atoms, 15 k-points, 15 steps) on 16 vCPUs (AMD EPYC), summing to 20 min.", "r²SCAN single point, 14 runs (spin-polarised): from 21 s (24 atoms, 36 k-points, cell with vacuum) to 15 min (40 atoms, 110 k-points, cell with vacuum) on 16 vCPUs (AMD EPYC), summing to 39 min.", "r²SCAN single point, 3 runs (spin-polarised): from 24 s (8 atoms, 252 k-points) to 41 s (24 atoms, 16 k-points, cell with vacuum) on 4 vCPUs (AMD EPYC), summing to 91 s.", "r²SCAN single point (40 atoms, 36 k-points, spin-polarised, cell with vacuum): 10 min on 16 vCPUs (AMD EPYC).", "r²SCAN relaxation in a fixed cell (24 atoms, 25 k-points, spin-polarised, cell with vacuum, 6 steps): 4.1 min on 16 vCPUs (AMD EPYC).", "r²SCAN single point with band energies (40 atoms, 121 k-points, bands at 14 k-points, spin-polarised, cell with vacuum): 3.6 min on 16 vCPUs (AMD EPYC).", "r²SCAN single point with band energies, 2 runs (8 atoms, bands at 1 k-point, spin-polarised): 10 s (4×4×4 k-mesh) and 14 s (196 k-points) on 4 vCPUs (AMD EPYC).", "HSE06 single point (8 atoms, 4×4×4 k-mesh, spin-polarised): 13 s on 16 vCPUs (AMD EPYC).", "HSE06 single point (24 atoms, 16 k-points, spin-polarised, cell with vacuum): 21 min on 16 vCPUs (AMD EPYC).", "Together these used 31 vCPU-hours.", "These runs were for 5 cuts of its faces together."]}}